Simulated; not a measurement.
{"formula": "Mg2PtO4", "space_group": "Imma", "property": "refractive index and optical absorption", "method": {"name": "r²SCAN by independent particles, moved to HSE06's gap, without excitons, local fields, phonons or spin–orbit coupling", "program": "dft", "known_error": "In our tests on 54 crystals with direct gaps over 1.2 eV, it missed the refractive index measured below the gap by 3% on average, while Abbe numbers were about a quarter too high, and absorption near the edge was often only half the measured."}, "notes": ["If p, d or f levels of Pt form a band edge, spin–orbit coupling mixes them, which can brighten a weak or forbidden transition, though not one that parity forbids, and can shrink the spread between polarisations.", "If this gap lies between the filled and the empty d levels of Pt, excitations within that shell can absorb light far below it.", "The onsets share the error of HSE06's gap. We have no test on such crystals, and in our tests on nine compounds of Pd, Pt or Ir without moments, none an oxide, fluoride or chloride, HSE06 missed the measured gap by 0.3 eV on average, either way.", "Coordinates of k are in the reciprocal axes of the conventional cell.", "The remaining notes are on the crystal's structure and ground state.", "In our tests on compounds of Rh, Ir, Pd, Pt or Au with oxygen or a halogen, the gap in r²SCAN was typically 30 to 50% narrower than HSE06's, which may itself be too wide."], "caution": "Some of these results are doubtful; see the notes after them.", "structure": {"cell": {"a": 5.935, "b": 6.128, "c": 8.518}, "sites": [["Mg", "4c", 0.25, 0.25, 0.25], ["Mg", "4e", 0, 0.25, 0.6426], ["Pt", "4a", 0, 0, 0], ["O", "8h", 0, 0.0203, 0.238], ["O", "8i", 0.2254, 0.25, 0.0021]], "relaxed_in": "r²SCAN", "starting_structure": "a calculated one from the Materials Project"}, "values": {"refractive_index_at_long_wavelengths": 2.06, "electronic_permittivity": 4.27, "refractive_index_at_589_nm": 2.12, "refractive_index_at_589_nm_by_polarisation": {"along a": 2.03, "along b": 2.19, "along c": 2.15}, "birefringence_at_long_wavelengths": 0.153, "birefringence_at_589_nm": 0.166, "abbe_number": 24, "onset_of_direct_absorption_at_1_per_μm_eV": 3.86, "onset_above_band_gap_eV": 0.96, "onset_of_direct_absorption_at_10_per_μm_eV": 4.41, "direct_absorption_at_589_nm_per_μm": 0, "efficiency_of_an_ideal_solar_cell_0.5_μm_thick_by_direct_absorption_percent": 0.4}, "ground_state": {"method": "r²SCAN", "program": "dft", "energy_above_hull_meV_per_atom": 11, "magnetic_order": "none"}, "notes_on_the_results": {"notes": ["Every transition is moved up by 1.31 eV, which makes the least direct gap 2.90 eV, as in HSE06. That is also its band gap.", "The transition across r²SCAN's least direct gap, at the zone-boundary point k = (0, 0, 1), is forbidden or nearly so: its Kane energy 2|p|²/m is under 0.01 eV. The first transition at that point whose mean Kane energy is 1 eV or more lies 2.97 eV higher.", "Direct absorption that is under 1 per μm, but can still matter in a thick piece, begins at the least direct gap of 2.90 eV.", "Some polarisation reaches 1 per μm at 3.82 eV, and at 4.03 eV all of them do, a spread of 0.21 eV. By axis, it is first reached at 3.82 eV along a, 4.03 eV along b and 3.85 eV along c.", "Up to 10 eV, the mean ε₂, smoothed by 0.1 eV, has a peak of 8.1 at 7.1 eV.", "The mean indices, the absorption, its onsets and the efficiency are from n and k averaged over the three principal polarisations, whose permittivities are the eigenvalues of the complex tensor. The electronic permittivity is the mean of those eigenvalues in the static limit, and so needn't be the mean index squared.", "Sunlight (AM1.5G) offers 2.4 mA/cm² above the band gap of 2.90 eV, of which a film 500 nm thick on a mirror, with no reflection at its front, absorbs 0.2. With only the radiative loss of a perfect absorber with that gap, a film's efficiency would be 0.4%.", "Spin–orbit coupling, which is left out, widens the least direct gap by 0.06 eV, and may move the onsets by as much.", "The remaining notes are on the crystal's structure and ground state.", "The crystal lies 11 meV per atom above another structure of this formula, one built by analogy with a form of Mg₂TiO₄, in space group C2."]}, "run_times": {"this_property": ["HSE06 single point with band energies (14 atoms, 4×4×4 k-mesh, bands at 1 k-point): 23 s on 16 vCPUs (Intel Xeon).", "r²SCAN single point with independent-particle optics (14 atoms, 5×5×5 k-mesh, 109 bands, k·p interpolation between the k-points): 62 s on 4 vCPUs (AMD EPYC).", "r²SCAN single point with independent-particle optics (14 atoms, 5×5×5 k-mesh, 1 k-point for the optics, 30 empty bands): 16 s on 4 vCPUs (AMD EPYC).", "Together these used 11 vCPU-minutes."]}}